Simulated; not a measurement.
{"formula": "Zr3Rh2Au3", "space_group": "P-62m", "property": "Mössbauer parameters", "of": {"nucleus": "197Au"}, "method": {"name": "r²SCAN", "program": "dft", "known_error": "Those of linear gold(I) were 11 to 38% too small, and those of square-planar gold(III) up to 1.9 mm/s off, most of all where the measured one is near zero."}, "notes": ["Spin–orbit coupling is left out, which can move the gradients at and beside Au. In our tests it moved some heavy elements' by next to nothing, and Bi's in Bi₂Se₃ by over half.", "The line was fitted to shifts from −1.47 to +2.45 mm/s, so one outside that range may be further off."], "values": {"sites": {"Au": {"isomer_shift_mm_per_s": null, "quadrupole_splitting_mm_per_s": 3.1, "Vzz_1e21_V_per_m2": 29.1, "asymmetry": 0.14, "Vzz_axis": "along c"}}}, "structure": {"cell": {"a": 7.204, "c": 3.279}, "sites": [["Zr", "3f", 0.4123, 0, 0], ["Rh", "2d", "1/3", "2/3", 0.5], ["Au", "3g", 0.7705, 0, 0.5]], "relaxed_in": "r²SCAN", "starting_structure": "a calculated one from the Alexandria database"}, "ground_state": {"method": "r²SCAN", "program": "dft", "energy_above_hull_meV_per_atom": 8, "magnetic_order": "none"}, "notes_on_the_results": {"notes": ["The parameters are for atoms at rest. Velocities are for the γ ray of 77.3 keV. The splitting has the sign of eQVzz, for the ground level's tabulated quadrupole moment Q of +547 mb (Stone, IAEA, INDC(NDS)-0833, 2021).", "At Au the isomer shift comes out as +3.96 mm/s.", "By Löwdin's projections in the DFT code, Au's d orbitals hold 9.60 electrons, and dxy + dx²−y² − (dxz + dyz)/2 − dz² is −0.05, with z along the axis of Vzz. These counts move charge from anions to cations, so they compare only between sites with like neighbours, and to about 0.03 electron. A positive imbalance makes Vzz more positive, but uneven p orbitals, which aren't counted, often outweigh it.", "The isomer shift is against a source in Pt, from the density at the nucleus by a straight line that is fitted to the measured shifts of 12 sites. It misses those by nearly a fifth of their range, so the shift isn't given as a value."]}, "run_times": {"this_property": ["r²SCAN single point with electric field gradients (8 atoms, 3,600 k-points): 61 s on 4 vCPUs (Intel Xeon).", "r²SCAN single point with electric field gradients on a coarser k-mesh as a check (8 atoms, 1,539 k-points): 1.7 min on 4 vCPUs (Intel Xeon).", "r²SCAN single point (8 atoms, 735 k-points): 27 s on 4 vCPUs (AMD EPYC).", "Together these used 13 vCPU-minutes."]}}